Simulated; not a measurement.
{"formula": "Ta2Al", "space_group": "P4_2/mnm", "property": "surface energy and work function", "of": {"face": "(1 1 0)", "terminations": ["TaAl (out of TaAl2), with Ta2Al2 at 0.92 Å beneath it as cut", "Al (out of TaAl2), with Ta6Al2 at 1.37 Å beneath it as cut"]}, "method": {"name": "r²SCAN on a slab", "program": "dft", "known_error": "In our r²SCAN tests, work functions were 0.2 eV too low on average and up to 0.7 (37 faces of 16 crystals), and five elements' mean surface energies within 21% of measurement; compounds' are untested."}, "notes": ["The surface stress is rough: in our test on one face of a metal, it went from 0.8 to 1.9 N/m with the mesh and the thickness.", "The cut shares one plane's atoms unevenly between the two sides, and a face that ends in a whole plane can have very different values.", "The slab's two sides differ, so its energy and stress are their means, and any pair of numbers is in the order of the terminations.", "The slab is bare and stoichiometric. A learned potential (PET-OMat) chose its cut and starting positions, from which r²SCAN relaxed it, with its middle held. A reconstruction may have been missed, and no other thickness was tried.", "The values leave out spin–orbit coupling."], "caution": "The crystal's structure or ground state is in some doubt; see the notes after the results.", "values": {"mean_surface_energy_J_per_m2": 2.51, "work_function_eV": [4.32, 4.36], "mean_tensile_surface_stress_averaged_over_directions_N_per_m": 1.9, "outer_atoms_move_out_from_slab_middle_A": [{"Al": -0.04, "Ta": -0.38}, {"Al": -0.15}]}, "structure": {"cell": {"a": 9.904, "c": 5.188}, "sites": [["Ta", "4f", 0.3979, 0.3979, 0], ["Ta", "8i", 0.1291, 0.4644, 0], ["Ta", "8j", 0.1814, 0.1814, 0.2518], ["Al", "2a", 0, 0, 0], ["Al", "8i", 0.0664, 0.7377, 0]], "relaxed_in": "r²SCAN", "starting_structure": "a calculated one from the Materials Project", "slab": {"atoms": 60, "thickness_A": 14.0, "surface_cell": {"a": 5.19, "b": 14.01, "gamma": 90.0}}}, "ground_state": {"method": "r²SCAN", "program": "dft", "energy_above_hull_meV_per_atom": 0, "magnetic_order": "none"}, "notes_on_the_results": {"notes": ["The cut breaks 26.1 Ta–Ta (2.74 to 3.19 Å), 24.8 Ta–Al (2.78 to 3.06 Å) and 5.5 Al–Al (2.68 to 2.74 Å) bonds per nm², for the two new faces together.", "Another cut of this face gives 2.5 J/m², as the mean of its two sides.", "The remaining notes are on the crystal's structure and ground state.", "Learned potentials relaxed some other structures of this formula and put them higher, and DFT didn't calculate them, so one may still be lower."]}, "run_times": {"this_property": ["The learned potential PET-OMat, first guess at the structure, which DFT may not use (30 atoms): 10 s on 4 vCPUs (AMD EPYC).", "The learned potential PET-OMat, screening and relaxations of candidate slabs, 4 runs: from 37 s (at most 112 atoms, 1 face) to 1.8 min (at most 200 atoms, 4 faces) on 16 vCPUs (AMD EPYC), summing to 4.9 min.", "r²SCAN relaxation in a fixed cell, 5 runs (60 atoms, cell with vacuum): from 56 s (16 k-points, 6 steps) to 2.2 min (21 k-points, 7 steps) on 16 vCPUs (AMD EPYC), summing to 7.2 min.", "r²SCAN single point, 8 runs: from 29 s (30 atoms, 468 k-points) to 2.0 min (60 atoms, 44 k-points, cell with vacuum) on 16 vCPUs (AMD EPYC), summing to 8.9 min.", "Together these used 5.6 vCPU-hours.", "These runs were for 5 cuts of its faces together."]}}